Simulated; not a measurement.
{"formula": "RbUO3Cl", "space_group": "P2_1/m", "property": "electronic permittivity and Born charges", "method": {"name": "HSE06 perturbation theory, with the ions held, on the structure from r²SCAN", "program": "dft", "known_error": "In our tests of HSE06 on 19 crystals without moments, the electronic permittivity was typically 2% from the measured one, and at worst 35% too low, but no tested crystal had Pa or a heavier actinide."}, "notes": ["The indices and the reflectance, at normal incidence, hold well below the gap and above the vibrations, and the polarisability is by Clausius and Mossotti's relation. A single permittivity is a mean over directions, and the single index and the reflectance follow from the mean electronic permittivity. The principal indices are listed lowest first, and the birefringence is their spread.", "Tensors have x along a and y in the plane of a and b, and a Born tensor is that of the atom at its site's listed position, with a row for each direction of the field. An element's sites are numbered in the structure's order.", "The structure's stability wasn't tested in HSE06.", "The values leave out spin–orbit coupling.", "The remaining notes are on the crystal's structure and ground state.", "Where empty 5f levels set the gap, that in r²SCAN can be far narrower than a hybrid functional's, and we haven't tested it against measurement.", "With spin–orbit coupling a gap in r²SCAN is usually too narrow, so it needn't be nearer the real one than the gap without."], "structure": {"cell": {"a": 7.4, "b": 4.121, "c": 8.642, "beta": 104.7}, "sites": [["Rb", "2e", 0.1429, 0.25, 0.249], ["U", "2e", 0.3813, 0.25, 0.8252], ["O", "2e", 0.1594, 0.25, 0.8821], ["O", "2e", 0.5517, 0.25, 0.0845], ["O", "2e", 0.5918, 0.25, 0.7542], ["Cl", "2e", 0.78, 0.25, 0.4196]], "relaxed_in": "r²SCAN", "starting_structure": "a measured one from the Crystallography Open Database"}, "values": {"electronic_permittivity": 3.03, "refractive_index": 1.74, "principal_refractive_indices": [1.644, 1.716, 1.859], "birefringence": 0.215, "reflectance_below_the_gap": 0.073, "electronic_polarisability_Å3_per_formula_unit": 12.3, "electronic_permittivity_tensor": [[2.76, 0, 0.1], [0, 3.46, 0], [0.1, 0, 2.89]], "born_charges_e": [{"site": "Rb", "mean": 1.35, "tensor": [[1.63, 0, -0.05], [0, 1.19, 0], [-0.13, 0, 1.23]]}, {"site": "U", "mean": 5.37, "tensor": [[4.81, 0, 0], [0, 6.91, 0], [0.06, 0, 4.41]]}, {"site": "O1", "mean": -1.46, "tensor": [[-2.77, 0, 0.46], [0, -0.86, 0], [-0.08, 0, -0.74]]}, {"site": "O2", "mean": -2.61, "tensor": [[-0.66, 0, -0.69], [0, -4.73, 0], [-0.69, 0, -2.44]]}, {"site": "O3", "mean": -1.4, "tensor": [[-2.33, 0, 0.53], [0, -0.9, 0], [1.1, 0, -0.97]]}, {"site": "Cl", "mean": -1.25, "tensor": [[-0.67, 0, -0.25], [0, -1.61, 0], [-0.27, 0, -1.48]]}]}, "ground_state": {"method": "r²SCAN", "program": "dft", "energy_above_hull_meV_per_atom": 0, "magnetic_order": "none"}, "run_times": {"this_property": ["HSE06 single point (12 atoms, 24 k-points): 60 s on 16 vCPUs (AMD EPYC).", "HSE06 DFPT permittivity and Born charges with their ground state (12 atoms, 24 k-points): 6.3 min on 16 vCPUs (AMD EPYC).", "Together these used 1.9 vCPU-hours."]}}